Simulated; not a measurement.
{"series": "AlH2(CH3CH(CH3)O)*, on the clean faces of conductors", "what_changes": "the face", "about": "These values are gathered from the members' own records, and the series may have further members that aren't given here. A pair of members is compared in the methods that have both. The methods disagree on it if two put it in opposite orders, each by more than any stated margin, and it's otherwise too close to tell if one is within that margin. Signs are counted likewise. A percentage is null where the mean size is within the margin. Agreement between methods doesn't show that they're right.", "quantities": [{"quantity": "the energy of AlH2(CH3CH(CH3)O)(g) → AlH2(CH3CH(CH3)O)*, in eV", "methods_and_checks": ["Plane-wave PAW DFT. rev-vdW-DF2 made the structures and vibrations, from starts that learned potentials proposed, and r²SCAN+rVV10, optB88-vdW and RPBE are single points on those structures. optB88-vdW is close kin to rev-vdW-DF2, so their agreement shows little, and RPBE has no dispersion, so it binds large fragments too weakly. A star marks what is adsorbed. Each fragment is alone in its cell on a clean face, where a film that grows is crowded and rough. Energies are electronic, with no zero-point energy unless they say so. Against 9 binding energies of H, O and small molecules on Ru, Rh and Ir, derived from measurements, the mean absolute error was 0.33 eV (29% of the mean size) in rev-vdW-DF2, 0.49 (43%) in r²SCAN+rVV10, 0.33 (29%) in optB88-vdW and 0.29 (25%) in RPBE. In rev-vdW-DF2, all of them were too strong. RPBE's error is mostly that of NH₃ and two alkanes, which it binds too weakly or not at all. In rev-vdW-DF2, 7 differences between them of over 0.2 eV (0.61 on average) were 25% off, and 100% had the right sign. So rev-vdW-DF2 missed our pass mark (0.2 eV and 25%, with differences under 50% off and 85% right in sign). Trends between faces are barely tested. No measured case had a halogen, a precursor or a large ligand, or was on Mo or a compound. In all 26 whole reactions that were checked against tabulated enthalpies (of metal halides, carbonyls and RuO₄), all four methods put the way from the gaseous precursor to the film too far uphill, by a mean 1.6 to 1.9 eV a molecule (47% to 57% of the mean size). Their spread doesn't show this error, and how it's shared among the steps is unknown."], "members": [{"member": "Al₃Ti(110)", "rev-vdW-DF2": -2.38, "r²SCAN+rVV10": -2.66, "optB88-vdW": -2.39, "RPBE": -1.58}, {"member": "γ-TiAl(110)", "note": "In DFT 1 of its 5 starts didn't stay whole, and the lowest of those became AlH(CH3CH(CH3)O)* + H*, so this minimum may be a high and short-lived one, whose energy is no guide to how strongly the face binds it.", "rev-vdW-DF2": -2.37, "r²SCAN+rVV10": -2.67, "optB88-vdW": -2.39, "RPBE": -1.61}], "agreement": {"margin": 0.05, "all methods but RPBE": {"on_each_member's_sign": {"agree": 2, "disagree": 0}, "on_each_pair's_order": {"agree": 0, "disagree": 0, "too_close_to_tell": 1}}, "all methods": {"on_each_member's_sign": {"agree": 2, "disagree": 0}, "on_each_pair's_order": {"agree": 0, "disagree": 0, "too_close_to_tell": 1}}, "r²SCAN+rVV10 against rev-vdW-DF2": {"on_each_member's_sign": {"agree": 2, "disagree": 0}, "on_each_pair's_order": {"agree": 0, "disagree": 0, "too_close_to_tell": 1}, "mean_difference": -0.29, "mean_absolute_difference_as_percent_of_the_mean_size": 12.2, "mean_absolute_difference_in_changes_between_members_as_percent_of_their_mean_size": null}, "optB88-vdW against rev-vdW-DF2": {"on_each_member's_sign": {"agree": 2, "disagree": 0}, "on_each_pair's_order": {"agree": 0, "disagree": 0, "too_close_to_tell": 1}, "mean_difference": -0.015, "mean_absolute_difference_as_percent_of_the_mean_size": 0.6, "mean_absolute_difference_in_changes_between_members_as_percent_of_their_mean_size": null}, "RPBE against rev-vdW-DF2": {"on_each_member's_sign": {"agree": 2, "disagree": 0}, "on_each_pair's_order": {"agree": 0, "disagree": 0, "too_close_to_tell": 1}, "mean_difference": 0.78, "mean_absolute_difference_as_percent_of_the_mean_size": 32.8, "mean_absolute_difference_in_changes_between_members_as_percent_of_their_mean_size": null}}}]}